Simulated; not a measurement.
{"formula": "Mo3Cr3C", "space_group": "Fd-3m", "property": "magnetocrystalline anisotropy and orbital moments", "method": {"name": "r²SCAN with spin–orbit coupling, by second variation with a local stand-in for r²SCAN's exchange–correlation kernel in the spins' response", "program": "dft", "known_error": "We haven't tested its orbital moments against measurements."}, "notes": ["Orbital moments are means over a site's atoms, within atomic spheres, in second variation, and positive where parallel to the atom's spin.", "The finest k-mesh has 125 points, with 193 empty bands and a smearing of 0.1 eV.", "The remaining notes are on the crystal's structure and ground state.", "r²SCAN puts the magnetic metals Cr, Fe and Co too low in energy beside many of their compounds, so one that has been made can seem unstable, most of all where that element is among its competing phases.", "r²SCAN can give a metal moments that are too large, or that the real one lacks, and can choose the wrong order."], "values": {"anisotropy_constant_MJ_per_m3": null, "spin_magnetisation_T": 0.12, "orbital_moments_μB": {"spins along a": {"Cr1": -0.01, "Cr2": -0.017}}}, "structure": {"origin_choice": 2, "cell": {"a": 11.224}, "sites": [["Mo", "48f", 0.432, 0.125, 0.125], ["Cr", "16c", 0, 0, 0], ["Cr", "32e", 0.2074, 0.2074, 0.2074], ["C", "16d", 0.5, 0.5, 0.5]], "relaxed_in": "r²SCAN", "starting_structure": "a calculated one from the Alexandria database"}, "ground_state": {"method": "r²SCAN", "program": "dft", "energy_above_hull_meV_per_atom": 148, "magnetic_order": "ferrimagnetic"}, "notes_on_the_results": {"notes": ["In the calculated order, spins are opposed in all of the Cr1–Cr2 pairs at 2.42 Å and in none of the Cr2–Cr2 pairs at 2.62 Å. An element's sites are numbered as they come in the structure. The real crystal's pattern can be another.", "Spin–orbit coupling is added to the collinear state by second variation. In r²SCAN the spin moments within atomic spheres are Mo −0.11, Cr1 −1.31, Cr2 1.31 μB.", "The crystal and its order are cubic, so to second order in the coupling no direction is favoured. The fourth-order constant that is left isn't calculated. In a metal it is usually some hundredths of a MJ/m³, but can be much more where an atom has a large orbital moment."]}, "run_times": {"this_property": ["r²SCAN single point with force-theorem magnetic anisotropy (28 atoms, 5×5×5 k-mesh, spin-polarised): 45 s on 16 vCPUs (AMD EPYC)."]}}